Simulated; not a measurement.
{"formula": "Fe6Co5Ir", "space_group": "Immm", "property": "plasma frequency and Fermi velocity", "method": {"name": "r²SCAN", "program": "The DFT code and BoltzTraP2 26.3.1", "known_error": "In our tests on 28 metals, its plasma frequencies missed the measured ones by 13% in the median and were mostly too high, most of all in the magnets Fe and FeSn, at 1.7 and 2.6 times the measured."}, "notes": ["BoltzTraP2 interpolated the bands from 1734 irreducible k-points. The sums over the Fermi surface are at 300 K, without spin–orbit coupling. The plasma frequency is Drude's, unscreened. All electrons are taken to have one mean free path λ, which isn't calculated. Correlations that make electrons heavier are left out.", "These are the figures of the magnetic order that is given, and can change much with that order.", "The remaining notes are on the crystal's structure and ground state.", "r²SCAN puts the magnetic metals Cr, Fe and Co too low in energy beside many of their compounds, so one that has been made can seem unstable, most of all where that element is among its competing phases.", "The magnetic orders were compared without spin–orbit coupling, which is strong on Ir, and can change which is lowest.", "r²SCAN can give a metal moments that are too large, or that the real one lacks, and can choose the wrong order."], "structure": {"cell": {"a": 4.064, "b": 5.75, "c": 12.185}, "sites": [["Fe", "4g", 0, 0.2391, 0], ["Fe", "8l", 0, 0.2553, 0.3296], ["Co", "2b", 0, 0.5, 0.5], ["Co", "4i", 0, 0, 0.1675], ["Co", "4j", 0.5, 0, 0.3345], ["Ir", "2c", 0.5, 0.5, 0]], "relaxed_in": "r²SCAN", "starting_structure": "a calculated one from the Alexandria database"}, "values": {"plasma_frequency_eV": 5.8, "rms_fermi_velocity_1e5_m_per_s": 6.12, "resistivity_times_mean_free_path_1e-16_ohm_m2": 10.9, "lowest_plasma_frequency_eV": 5.66, "highest_plasma_frequency_eV": 6.05, "resistivity_times_mean_free_path_along_best_axis_1e-16_ohm_m2": 10.2, "resistivity_times_mean_free_path_along_worst_axis_1e-16_ohm_m2": 11.8, "spin_polarisation_of_current_percent": 69}, "ground_state": {"method": "r²SCAN", "program": "dft", "energy_above_hull_meV_per_atom": 8, "magnetic_order": "ferromagnetic"}, "notes_on_the_results": {"notes": ["The plasma frequency is 6.05 eV along a, 5.68 along b and 5.66 along c, with a root mean square of 5.80.", "The resistivity times λ is 10.2 × 10⁻¹⁶ Ω m² along a, 10.7 along b and 11.8 along c, with a harmonic mean of 10.9.", "The mean plasma frequency is 5.34 eV for the majority spin and 2.27 eV for the minority spin, which add in squares. In these sums the two spins have 0.14 and 0.27 states per eV and atom, with root-mean-square velocities of 9.69 and 2.95 × 10⁵ m/s. With one relaxation time, the current's spin polarisation is 69%, in favour of the majority spin."]}, "run_times": {"this_property": ["r²SCAN single point with band energies, 17 runs (12 atoms, 576 k-points, spin-polarised): from 18 s (bands at 98 k-points) to 1.8 min (bands at 160 k-points) on 16 vCPUs, summing to 13 min.", "BoltzTraP2, band interpolation and Boltzmann transport, 4 runs (12 atoms): from 24 s (14 bands, 98 irreducible k-points) to 50 s (15 bands, 1,734 irreducible k-points) on 4 vCPUs (AMD EPYC), summing to 2.2 min.", "Together these used 3.7 vCPU-hours."]}}